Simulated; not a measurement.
{"formula": "Ta6O13(TeO3)2", "space_group": "P6_3/m", "property": "point defect", "of": {"defect": "Cl on O's site", "site": ["O", "12i", 0.057, 0.6324, 0.561]}, "method": {"name": "HSE06 supercell at one k-point, with the atoms held where r²SCAN+rVV10 left them after a search in PBEsol, and corrected for its size", "program": "VASP 6.6.1, with our DFT code for the band gap and the permittivities, and pydefect 0.10.1 for the correction"}, "notes": ["Only the nearest neighbours are listed, so longer bonds may be left out.", "In such a compound of Ta, HSE06's gap may be too wide as well as too narrow, and the levels' depths err with it.", "The remaining notes are on the crystal's structure and ground state.", "In a wide-gap oxide of Ti, V, Nb, Ta, Mo or W, the gap in r²SCAN+rVV10 is typically 0 to 15% below the measured edge of absorption, by our tests."], "values": {"host_band_gap_eV": 4.33, "stable_charges": [1, -1], "transition_levels": [{"charges": "+1/-1", "above_valence_band_eV": 3.19, "below_conduction_band_eV": 1.15}]}, "structure": {"cell": {"a": 6.228, "c": 20.575}, "sites": [["Ta", "12i", 0.0015, 0.3615, 0.1588], ["Te", "4f", "1/3", "2/3", 0.5123], ["O", "4f", "1/3", "2/3", 0.1384], ["O", "4f", "1/3", "2/3", 0.6672], ["O", "6h", 0.036, 0.415, 0.25], ["O", "12i", 0.0007, 0.7536, 0.1567], ["O", "12i", 0.057, 0.6324, 0.561]], "relaxed_in": "r²SCAN+rVV10", "starting_structure": "a guess, made by putting other elements into another crystal's structure, and relaxing or resizing it with learned potentials"}, "ground_state": {"method": "r²SCAN+rVV10", "program": "our DFT code", "energy_above_hull_meV_per_atom": 0, "magnetic_order": "none"}, "notes_on_the_results": {"notes": ["Charges from +1 to −1 were calculated, in a supercell of 162 atoms whose images lie 10.8 Å apart. There, at one mean-value k-point, away from Γ, VASP relaxed 14 defect structures with PBEsol, and then, with r²SCAN+rVV10, the best at each charge that the defect held. A relaxation stops, often at its first step in the second functional, once it is predicted to gain under 4 meV more in the first or 8 meV in the second, and that gain is counted. One that runs out of steps may have up to 50 meV left. The size correction (after Kumagai and Oba) uses a static permittivity of 25 to 31 by axis. Of three sites it is on the one that is lowest at a charge of +1, by 1.23 and 2.76 eV in PBEsol. Its other charges were started only there, and on another site its levels may differ. Of the five sites that O has, only three were calculated.", "VASP then ran HSE06 on three of the defect's structures and on the perfect cell, with the atoms held. Those are the states that were stable in r²SCAN or might become so, and the hybrid hasn't tested any other charge. The valence-band top is the perfect cell's highest level, moved by r²SCAN's step from its k-point to the true top, and the gap of 4.3 eV is HSE06's by our DFT code. These values leave out spin–orbit coupling, which narrows the ground state's gap by 0.05 eV.", "As the Fermi level rises through the gap, the defect's charge goes from +1 to −1. (+1/−1) lies 3.19 eV above the valence-band top and 1.15 eV below the conduction-band bottom. It takes more than one electron at once (negative U), and there the charge 0 lies 0.27 eV higher.", "Counting from the valence-band top, the study from r²SCAN+rVV10's energies, in the same gap, has (+1/−1) at 3.07 eV.", "At a charge of +1, it has 1 Ta at 2.65 Å, 2 Te at 2.73 to 2.85 Å and 8 O at 2.84 to 3.20 Å, where O had 2 Te at 1.91 to 2.67 Å, 1 Ta at 2.05 Å and 6 O at 2.72 to 3.07 Å, and lies 1.0 Å off the site. At a charge of −1, it has 2 Te at 2.77 to 3.00 Å, 1 Ta at 2.97 Å and 6 O at 2.97 to 3.23 Å, where O had 2 Te at 1.91 to 2.67 Å, 1 Ta at 2.05 Å and 2 O at 2.80 to 3.07 Å, and lies 1.8 Å off the site."], "on_the_method": {"known_error": "Twenty donors' levels were 0.13 eV from measured ones on average, but the eight deeper than 0.1 eV were 0.3 off and the worst 1.2."}}, "run_times": {"this_property": ["Our DFT code, r²SCAN single point, 2 runs (54 atoms): 13 s (32 k-points) and 17 s (72 k-points) on 16 vCPUs.", "Our DFT code, r²SCAN single point with band energies, 4 runs (54 atoms): from 15 s (50 k-points, bands at 4 k-points) to 25 s (32 k-points, bands at 25 k-points) on 16 vCPUs (AMD EPYC), summing to 86 s.", "Our DFT code, HSE06 single point with band energies (54 atoms, 9 k-points, bands at 3 k-points): 2.7 min on 32 vCPUs (AMD EPYC).", "Our DFT code, r²SCAN DFPT Γ-point phonons, permittivity and Born charges with their ground state (54 atoms, 32 k-points, further k-points of its own for the field's response): 5.2 min on 16 vCPUs (AMD EPYC).", "pydefect, finite-size charge corrections, 15 runs: 2 to 4 s each on 4 vCPUs, summing to 39 s.", "Its runs, timed or not, include those on the perfect crystal, and the semilocal search for the defect's structures."]}}